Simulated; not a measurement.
{"formula": "YAgAu4", "space_group": "F-43m", "property": "band gap", "method": {"name": "HSE06, without phonons or spin–orbit coupling", "program": "dft", "known_error": "In our tests HSE06 closed several narrow gaps, of up to 0.3 eV, and an optical one of 0.75 eV. A zero can also be false where the real crystal has a lower symmetry."}, "structure": {"cell": {"a": 7.768}, "sites": [["Y", "4a", 0, 0, 0], ["Ag", "4c", 0.25, 0.25, 0.25], ["Au", "16e", 0.6246, 0.6246, 0.6246]], "relaxed_in": "r²SCAN", "starting_structure": "a calculated one from the Alexandria database"}, "values": {"band_gap_eV": 0.0, "band_gap_with_spin_orbit_eV": null}, "ground_state": {"method": "r²SCAN", "program": "dft", "energy_above_hull_meV_per_atom": 85, "band_gap_eV": 0.0, "band_gap_with_spin_orbit_eV": 0.0, "magnetic_order": "none"}, "notes_on_the_results": {"notes": ["HSE06 with spin–orbit coupling wasn't run, since so plain a metal would have no gap with it either."]}, "run_times": {"this_property": ["HSE06 single point with band energies (6 atoms, 5×5×5 k-mesh, bands at 7 k-points): 25 s on 16 vCPUs (Intel Xeon)."]}}